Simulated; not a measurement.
{"formula": "CdGaBrCl4", "space_group": "C2/m", "property": "orbital make-up of the electronic states", "method": {"name": "r²SCAN+rVV10, with Löwdin's projections of the states", "program": "our DFT code", "known_error": "In our tests on 61 crystals, our DFT code and VASP agreed within 0.05 eV on a centre and 1 point on a share nine times in ten, but another choice of orbitals often changes a share by 10 to 60% of itself, and typically moves a centre by 0.1 eV, or by 0.3 for an early metal's d and 0.7 for a metal's p."}, "notes": ["Our DFT code projects the states on free atoms' orbitals, made orthogonal by Löwdin's method, and our own script averages over energy, so counts and shares are approximate.", "A shell's centre is the mean energy of the middle 80% of its filled states, over all its element's atoms, and its marks are the means around their 10% and 90% points. Its count includes its share of the bonds, so a formally empty shell has one too.", "In our tests against measurement (in arXiv:1505.05245 and arXiv:2007.11150), r²SCAN put the d states of Zn and Cd 1.6 to 3.2 eV too high.", "Energies are from the valence-band top, and states are counted down to −17 eV. A shell may have gaps between its marks, so its centre is a mean and needn't be a level. Weight in a distant band can pull a mark far out, and the centre too.", "The shares of the highest filled and the lowest empty state are means over any states that are degenerate with them. Those within 0.3 eV can differ, since a flatter band nearby can outweigh that state.", "These states are calculated without spin–orbit coupling, which would split Br 4p.", "The remaining notes are on the crystal's structure and ground state.", "The gap of a halide in r²SCAN+rVV10 is typically 25 to 35% too narrow, by our tests."], "caution": "Some of these results are doubtful; see the notes after them.", "structure": {"cell": {"a": 14.489, "b": 7.182, "c": 9.155, "beta": 94.97}, "sites": [["Cd", "4i", 0.1052, 0, 0.0966], ["Ga", "4i", 0.3615, 0, 0.7192], ["Br", "4i", 0.0597, 0, 0.8131], ["Cl", "4i", 0.3287, 0, 0.4892], ["Cl", "4i", 0.5027, 0, 0.8051], ["Cl", "8j", 0.2138, 0.2606, 0.1812]], "relaxed_in": "r²SCAN+rVV10", "starting_structure": "a calculated one from the Alexandria database"}, "values": {"filled_shells": {"Cd 4d": {"electrons_per_atom": 10.0, "centre_eV": -7.36, "lower_mark_eV": -7.5, "upper_mark_eV": -6.9}, "Ga 4s": {"electrons_per_atom": 0.9, "centre_eV": -8.12, "lower_mark_eV": -15.1, "upper_mark_eV": -5.0}, "Ga 4p": {"electrons_per_atom": 1.5, "centre_eV": null, "lower_mark_eV": null, "upper_mark_eV": -2.0}, "Br 4p": {"electrons_per_atom": 5.5, "centre_eV": -1.31, "lower_mark_eV": -3.2, "upper_mark_eV": -0.3}, "Cl 3p": {"electrons_per_atom": 5.4, "centre_eV": -1.89, "lower_mark_eV": -4.1, "upper_mark_eV": -0.6}}, "shares_within_0.3_eV_of_the_valence_band_top_percent": {"Br 4p": 58, "Cl 3p": 40, "Cd 4d": 1, "the rest": 1}, "shares_within_0.3_eV_of_the_conduction_band_bottom_percent": {"Br 4p": 12, "Cl 3p": 11, "Ga 4s": 10, "Ga 4p": 3, "the rest": 65}, "shares_of_the_highest_filled_state_percent": {"Br 4p": 59, "Cl 3p": 40}, "shares_of_the_lowest_empty_state_percent": {"Ga 4s": 12, "Br 4p": 11, "Cl 3p": 10, "Ga 4p": 2, "the rest": 65}}, "ground_state": {"method": "r²SCAN+rVV10", "program": "our DFT code", "energy_above_hull_meV_per_atom": 94, "magnetic_order": "none"}, "notes_on_the_results": {"notes": ["Part of Ga 4p lies far down, among the s bands, which pull its lower mark down to −15.1 eV, and can pull its centre too, which comes out at −7.19 eV, so neither is given as a value.", "The rest of the states lies in shells that aren't named, such as most elements' outer s, or in no orbital, as between the atoms. At the conduction-band bottom it is so large that the named shells are a poor description. Most metals' empty p shells aren't projected on, so their neighbours' counts and shares take in part of that weight."]}, "run_times": {"this_property": ["Our DFT code, r²SCAN+rVV10 single point with density of states (14 atoms, 48 k-points, 486-point k-mesh for the density of states): 53 s on 16 vCPUs (Intel Xeon)."]}}